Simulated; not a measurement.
{"formula": "CrPaOsO6", "space_group": "P-31c", "property": "effective masses", "method": {"name": "r²SCAN+U without spin–orbit coupling or phonons, as the bare bands' conductivity masses, averaged over each edge's carriers at 300 K", "program": "The DFT code and BoltzTraP2 26.3.1", "known_error": "Our tests don't cover masses that fail their checks, or that are from a gap under 0.1 eV."}, "notes": ["These masses can depend strongly on the U, and with the same U two codes differed by a quarter in one of our tests. Real carriers in such a crystal may hop as small polarons, which are left out.", "In reality an actinide's 5f bands are much changed by spin–orbit coupling and by correlation, which are left out, so the figures for any edge that is made of them are only a rough guide.", "The remaining notes are on the crystal's structure and ground state.", "Few compounds of Pa have been made, so a missing competing phase is likelier than usual.", "The ground state's two gaps alone don't show whether spin–orbit coupling has inverted the bands.", "The magnetic orders were compared without spin–orbit coupling, which is strong on Os, and can change which is lowest.", "r²SCAN+U can choose the wrong magnetic order, or give one to a crystal that really has none."], "caution": "Some of these results are doubtful; see the notes after them.", "structure": {"cell": {"a": 5.276, "c": 8.639}, "sites": [["Cr", "2c", "1/3", "2/3", 0.25], ["Pa", "2d", "2/3", "1/3", 0.25], ["Os", "2b", 0, 0, 0], ["O", "12i", 0.0267, 0.3361, 0.1249]], "relaxed_in": "r²SCAN+U (U = 1 eV on Cr)", "starting_structure": "a calculated one from the Alexandria database"}, "values": {"electron_mass_mₑ": null, "hole_mass_mₑ": null}, "ground_state": {"method": "r²SCAN+U", "program": "dft", "energy_above_hull_meV_per_atom": 212, "magnetic_order": "ferrimagnetic", "kind_of_order_is_decided_in_this_method": false}, "notes_on_the_results": {"notes": ["Carrier masses, by BoltzTraP2 on the DFT code's bands in r²SCAN+U without spin–orbit coupling, whose gap is 0.09 eV. They are averaged over the carriers in all of a band edge's valleys at 300 K, with one relaxation time, and over magnetic domains. Below, k is in the reciprocal axes of the conventional cell. The figures in these notes are only a guide, and aren't given as values.", "Electrons, whose edge lies at a point near k = (0.45, 0.09, 0.29): 2.05 mₑ in the ab plane and 3.25 along c, with a harmonic mean of 2.34. Their density-of-states mass, that of one band with both spins which would hold as many carriers as all their valleys do, is 3.01 mₑ. At the edge's own wavevector, the next band of its spin lies 0.19 eV higher. Among the states within 0.1 eV of the edge, that vertical distance falls to zero. The other spin's edge lies about 0.98 eV higher.", "Holes, whose edge lies at a point near k = (0.43, 0.14, 0.43): 2.07 mₑ in the ab plane and 2.35 along c, with a harmonic mean of 2.16. Their density-of-states mass, that of one band with both spins which would hold as many carriers as all their valleys do, is 1.97 mₑ. At the edge's own wavevector, the next band of its spin lies 0.17 eV lower. Among the states within 0.1 eV of the edge, that vertical distance falls to zero. The other spin's edge lies about 0.50 eV lower.", "With a gap under 0.1 eV the masses are unsure, since a slight error in the levels could close it, or change a light mass greatly.", "The remaining notes are on the crystal's structure and ground state.", "The magnetic order is undecided, since the states that were compared may fill their orbitals differently.", "In its magnetic order, a distortion strains the crystal by up to 0.8% and shifts atoms by up to 0.03 Å, which is averaged out in the structure that is given.", "The crystal has moments on Os, which has no U, and in our tests on such compounds so narrow a gap in r²SCAN+U was typically a seventh of HSE06's."]}, "run_times": {"this_property": ["r²SCAN+U single point with band energies, 6 runs (18 atoms, 180 k-points, spin-polarised): from 39 s (bands at 2 k-points) to 2.4 min (bands at 320 k-points) on 16 vCPUs (Intel Xeon), summing to 8.0 min.", "BoltzTraP2, band interpolation and Boltzmann transport (18 atoms, 7 bands, 567 irreducible k-points): 10 s on 4 vCPUs (AMD EPYC).", "Together these used 2.1 vCPU-hours."]}}